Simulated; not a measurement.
{"formula": "MgGeO3", "space_group": "Pbca", "property": "point defect", "of": {"defect": "Li on Mg's site", "site": ["Mg", "8c", 0.1583, 0.1222, 0.5115]}, "method": {"name": "r²SCAN supercell at one k-point, searched from several starting structures in PBEsol, relaxed in VASP, given its energies by single points in our DFT code, corrected for its size, and set against HSE06's band edges", "program": "VASP 6.6.1 for the supercells' structures, with our DFT code for their energies, our DFT code for the band edges and the permittivity, and pydefect 0.10.1 for the correction", "known_error": "Twenty-four acceptors' levels were 0.26 eV from measured ones on average, and mostly too deep, and localised holes were up to 0.8 eV too deep; formation energies were 0.5 eV off for Schottky and Frenkel pairs, nearly all in halides, and a like calculation of neutral oxygen vacancies was 0.8 eV off. All those tests but the oxygen vacancies' had VASP's energies for the supercells, and not our DFT code's. The cells weren't relaxed again in our DFT code, which would usually change the energies only slightly. A capture's relaxation and emission peak are more sensitive to that."}, "notes": ["Charges from +1 to −1 were calculated, in a supercell of 160 atoms whose images lie 10.4 Å apart. There, at one mean-value k-point, away from Γ, VASP relaxed nine defect structures with PBEsol, and then, with r²SCAN, the best at each charge that the defect held. A relaxation stops, often at its first step in the second functional, once it is predicted to gain under 4 meV more in the first or 8 meV in the second, and that gain is counted. One that runs out of steps may have up to 50 meV left. The size correction (after Kumagai and Oba) uses a static permittivity of 7.6 to 8.0 by axis. Of two sites it is on the one that is lowest at a charge of −1, by 0.31 eV in PBEsol. Its other charges were started only there, and on another site its levels may differ.", "The remaining notes are on the crystal's structure and ground state.", "A real form can lie above another if it is made at high pressure or temperature. DFT can also misrank two forms, as r²SCAN puts rutile above anatase, and hcp Co above bcc.", "The gap in r²SCAN is typically 20 to 30% too narrow, by our tests."], "caution": "Some of these results are doubtful; see the notes after them.", "structure": {"cell": {"a": 5.344, "b": 18.852, "c": 8.947}, "sites": [["Mg", "8c", 0.1506, 0.1233, 0.1569], ["Mg", "8c", 0.1583, 0.1222, 0.5115], ["Ge", "8c", 0.0406, 0.7293, 0.6547], ["Ge", "8c", 0.1939, 0.0278, 0.8398], ["O", "8c", 0.0195, 0.6791, 0.1596], ["O", "8c", 0.0335, 0.6871, 0.4853], ["O", "8c", 0.1283, 0.5557, 0.678], ["O", "8c", 0.1616, 0.1931, 0.7085], ["O", "8c", 0.1696, 0.5696, 0.988], ["O", "8c", 0.184, 0.5647, 0.3379]], "relaxed_in": "r²SCAN", "starting_structure": "a calculated one from the Materials Project"}, "values": {"host_band_gap_eV": 4.99, "stable_charges": [0, -1], "further_charges_may_be_stable": true, "transition_levels": [{"charges": "0/-1", "above_valence_band_eV": 1.79, "below_conduction_band_eV": 3.21, "kind": "hole localised at the defect"}], "formation_energy_with_fermi_level_at_valence_band_top_eV": {"0": 1.51, "-1": 3.29}, "formation_energy_with_fermi_level_in_mid_gap_eV": 0.8, "growth_for_these_energies": {"favours_the_defect": "most", "chemical_potentials_from_elements_at_0_K_eV": {"Li": -3.1, "Mg": -5.16}, "in_equilibrium_with": ["O₂ gas at 1000 K and 1 bar", "solid Li₂GeO₃ from the Materials Project", "solid Li₄Ge₅O₁₂ from the Materials Project"]}, "unpaired_electrons": {"0": 1, "-1": 0}, "capture_of_a_carrier": {"charge_before": 0, "captures": "electron", "zero_phonon_line_eV": 3.21, "relaxation_energy_eV": 1.32, "mean_phonon_energy_meV": 65, "huang_rhys_factor": 20.2, "classical_barrier_to_nonradiative_capture_eV": 0.67, "emission_peak_if_radiative_eV": 1.89, "emission_width_at_300_K_eV": 0.75}}, "ground_state": {"method": "r²SCAN", "program": "our DFT code", "energy_above_hull_meV_per_atom": 6, "magnetic_order": "none"}, "notes_on_the_results": {"notes": ["Aligned by the mean electrostatic potential, HSE06's valence-band top lies 0.84 eV below r²SCAN's, and its conduction-band bottom 0.31 eV above r²SCAN's, whose gap is 3.84 eV with the supercell's settings. Unless it is said below, a deep level stays put while those edges move, so its depth changes by that edge's shift.", "The formation energies and levels are from single points in our DFT code with r²SCAN, at the same k-point, on the structures that VASP relaxed: the perfect cell's and the defect's at charges of +1, 0 and −1, and also as the trapped hole distorts it. The elements' energies are our DFT code's too, as the chemical potentials are. The structures, the spins, the orbitals that decide which states count and the relaxation that follows a capture are VASP's. So are r²SCAN's own gap and band edges above, and the energy by which the perfect crystal traps a carrier, which therefore compares only roughly with the energies here.", "At the level (0/−1) the hole is localised on a single O (one with 1 Ge, 1 Li and 1 Mg neighbours). Its energy is taken from the orbital that it empties, in the distorted cell with that orbital filled, since r²SCAN would spread it out, and moves with the valence-band top from r²SCAN to HSE06. It isn't known whether the defect can turn positive, since no starting structure put a second hole into the first one's distortion.", "At a charge of −1, it has 6 O at 2.03 to 2.32 Å, where Mg had 6 O at 2.01 to 2.26 Å. At a charge of 0 the defect has the localised hole. 82% of its orbital is on one O, with 6% on another O nearby. The first O's bond to Ge, of 1.71 Å, lengthens by 0.09 Å, its bond to Mg, of 1.97 Å, lengthens by 0.10 Å, and its bond to Li, of 2.20 Å, lengthens by 0.11 Å. The O moves 0.24 Å relative to those neighbours.", "At a charge of 0 the defect can capture an electron from the conduction-band bottom, which frees 3.21 eV. The atoms then move, by 2.9 amu^½ Å in mass-weighted distance, and give 1.32 eV to phonons, so the emission peaks at 1.89 eV. Of that relaxation, 0.27 eV is the correction for the cell's size, mostly for the ions' polarisation beyond it. The motion and its forces are only those within the cell. By the forces that set off that motion, the phonons' mean energy is 65 meV, and so the Huang–Rhys factor is 20. That makes the band 0.69 eV wide at half its height in the cold, and 0.75 eV at 300 K. The two states' parabolas cross 0.67 eV up, which is the classical barrier to capture without light. Any error in HSE06's gap passes into these energies. Stiff modes rule the phonons' mean energy, so the Huang–Rhys factor is a lower bound. In our tests in GaN, this method's emission peaks were 0.15 to 0.9 eV too low.", "By this method a hole also traps itself in the perfect crystal, by 0.96 eV, so no more than the rest of its depth binds it to the defect.", "O₂ is taken as no richer than at 1000 K and 1 bar, and all else is at 0 K. With the Fermi level less than 1.70 eV below the conduction-band bottom its energy is below zero, so it would form until it had pushed the Fermi level back.", "Only the nearest neighbours are listed, so longer bonds may be left out. HSE06 often makes so wide a gap too narrow, by a few tenths of an eV or, in the widest, by over 2 eV, so levels may lie further from one edge or both than is given, and one just inside the true gap may be missed. The edges' error also passes into the formation energies of charged states, and of those with a shallow or localised carrier.", "The remaining notes are on the crystal's structure and ground state.", "The crystal lies 6 meV per atom above another structure of this formula, a measured one (COD 9000963) in space group C2/c."]}, "run_times": {"this_property": ["Our DFT code, r²SCAN single point (80 atoms, 12 k-points): 13 s on 16 vCPUs (AMD EPYC).", "Our DFT code, r²SCAN single point, 5 runs (160 atoms, 1 k-point): from 3.1 min to 4.0 min (charged cell) on 4 vCPUs (Intel Xeon), summing to 17 min.", "Our DFT code, HSE06 single point (80 atoms, 8 k-points): 3.9 min on 32 vCPUs (AMD EPYC).", "Our DFT code, r²SCAN single point with band energies (80 atoms, 24 k-points, bands at 4 k-points): 32 s on 16 vCPUs (AMD EPYC).", "Our DFT code, r²SCAN single point with band energies (80 atoms, 24 k-points, bands at 12 k-points): 5.2 min on 4 vCPUs (Intel Xeon).", "Our DFT code, r²SCAN DFPT Γ-point phonons, permittivity and Born charges with their ground state (80 atoms, 12 k-points, further k-points of its own for the field's response): 18 min on 16 vCPUs (Intel Xeon).", "pydefect, finite-size charge corrections, 19 runs: 2 to 6 s each on 4 vCPUs, summing to 56 s.", "Its runs, timed or not, include those on the perfect crystal, and any on an element, but not those behind its hull of competing phases."]}}